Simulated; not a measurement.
{"title": "Diffusion of Sc through Ti, by vacancies", "series": ["Guests in Ti, on the host's site", "Sc in elemental metals, on the host's site"], "method": "Plane-wave PAW DFT in our DFT code, in a neutral periodic cell of the ideal crystal, of fixed size, at 0 K, with no zero-point energy or spin–orbit coupling. The learned potential PET-OMat-S 1.0 proposed starting structures, and gives none of the values. r²SCAN relaxed them with quicker settings: a 2×2×2 k-mesh, a smearing of 0.2 eV, coarser grids, larger cores for a host's late metals, and plane waves that fade out around 390 eV. r²SCAN's energies are single points at those structures, on a 6×6×5 mesh (interpolated from a coarser one) with that cutoff at 390 eV and a search for lower electronic and magnetic states, and are extrapolated from a smearing of 0.1 eV to none. PBEsol, RPBE and optB86b-vdW gave single points on the coarse mesh, with spin only where r²SCAN has moments and with those structures stretched to each one's own lattice, and take r²SCAN's correction for the mesh.", "search": "The potential found 7 forms and tried 32 paths between them. r²SCAN then made 8 relaxations, screened the saddles that could matter by single points, and made 13 climbing-image elastic bands, from bent starts. No saddle's vibrations were calculated. The search allows one vacancy, within 5.2 Å of the guest, and at most one host atom on a wrong site, so it leaves out clusters of vacancies. This is diffusion through the perfect lattice, while in a real film grain boundaries are often much faster.", "definitions": "The migration barrier is the highest saddle of the lowest path found on which the guest can travel without end, over the defect's lowest form. The pair has to travel as a whole, so the vacancy must also get round the guest, or leave it and come back. A binding energy is positive where the two attract. The activation energies are the highest saddle over the lone guest on its site, with and without the cost of making the vacancy, and hold at low temperature while few guests are paired. But where a vacancy costs less than the binding energy, most guests on these sites are paired in equilibrium, so the one with equilibrium vacancies counts from the pair, and equals the migration barrier. Clusters aren't allowed for. A guest that prefers another sort of site has to pay that difference too. A removed host atom joins the host. A relaxation volume is by how much the defect would swell the crystal at a fixed shape (which the bulk modulus also assumes), and directions are on the conventional cell's three axes.", "known_errors": "Against measurements, the main method's activation energies were 7% off on average (0.23 eV, and at worst 32% too low, for Pt in Pt) for self-diffusion in 9 metals, and 6% off on average (0.22 eV, and at worst 17% too high, for Al in Zr) for 14 solutes in Ni, W, Ti and Zr. Differences between guests in one host were off by 0.28 eV, which is 74% of their mean size, and 10 of the 11 over 0.3 eV had the right sign. That misses our mark for the differences. The barrier wasn't checked apart from the other terms. In tests, a final mesh 1.6 times as dense moved 9 barriers by 0.01 eV on average (0.4% of their size, and 0.03 eV at most), and 21 vacancies' formation energies by 0.03 eV on average (1.4% of their size, and 0.13 eV at most). Cells of twice the size moved 14 barriers by 0.09 eV on average (3.0% of their size, and 0.39 eV at most), and 12 vacancies' formation energies by 0.07 eV on average (2.3% of their size, and 0.29 eV at most). VASP in our DFT code's place moved 7 barriers by 0.01 eV on average (0.3% of their size, and 0.02 eV at most), and 4 vacancies' formation energies by 0.01 eV on average (0.3% of their size, and 0.02 eV at most). The search can miss a lower path or form. Of 53 routes that a test searched again, twice as hard and with other potentials, 4 ended with a saddle or a resting form over 0.1 eV lower, and 2 with one that much higher, by up to 23% of the barrier. Binding energies are less sure in proportion. The denser mesh moved 7 of them by 0.03 eV on average (9% of their size, and 0.06 eV at most), and the larger cells moved 10 by 0.04 eV (10%, and 0.14 eV at most).", "doubts": ["Some of these results are doubtful; see the notes after them."], "host": {"name": "Ti", "structure": "hexagonal close-packed", "space_group": "P6_3/mmc (194)", "r²SCAN lattice constants, Å": [2.936, 2.936, 4.639], "r²SCAN bulk modulus, GPa": 117, "supercell": "96 sites, at least 11.74 Å from their images"}, "values": {"migration barrier, eV": {"r²SCAN": 0.55, "PBEsol": 0.57, "RPBE": 0.61, "optB86b-vdW": 0.57}, "vacancy's formation energy, eV": {"r²SCAN": 2.34, "PBEsol": 2.22, "RPBE": 2.08, "optB86b-vdW": 2.18}, "activation energy with equilibrium vacancies, eV": {"r²SCAN": 2.72, "PBEsol": 2.63, "RPBE": 2.55, "optB86b-vdW": 2.6}, "binding energy of the lowest pair, eV": {"r²SCAN": 0.17, "PBEsol": 0.16, "RPBE": 0.14, "optB86b-vdW": 0.15}, "activation energy at a fixed concentration of vacancies, eV": {"r²SCAN": 0.38, "PBEsol": 0.41, "RPBE": 0.46, "optB86b-vdW": 0.42}, "r²SCAN binding energy of a pair 5.05 Å apart, partly with the quicker settings, eV": -0.01, "the path's highest hop that moves the guest": {"in which": "the guest moves 2.23 Å", "its top over the lowest pair, eV": {"r²SCAN": 0.29, "PBEsol": 0.23, "RPBE": 0.29, "optB86b-vdW": 0.24}}, "directions": "That barrier is for travel in all three dimensions.", "agreement": "r²SCAN, PBEsol, RPBE and optB86b-vdW put the migration barrier from 0.55 to 0.61 eV, a spread of 11% of r²SCAN's value."}, "rates": {"about": "Each is log₁₀ of a rate in s⁻¹, as ν exp(−E/kT) with that functional's energy. ν is 2.7 THz, the frequency in a sine-shaped well of the limiting hop's r²SCAN height, length and mass. That leaves out the entropy and the number of equivalent hops, which can add two or more decades, and an error of 0.1 eV is 0.75 decades at 400 °C.", "one pair's passages over the highest saddle": {"100 °C": {"r²SCAN": 5.1, "PBEsol": 4.7, "RPBE": 4.2, "optB86b-vdW": 4.7}, "400 °C": {"r²SCAN": 8.4, "PBEsol": 8.2, "RPBE": 7.9, "optB86b-vdW": 8.2}, "800 °C": {"r²SCAN": 9.9, "PBEsol": 9.7, "RPBE": 9.6, "optB86b-vdW": 9.8}}, "one guest atom's, with equilibrium vacancies": {"100 °C": {"r²SCAN": -24.3, "PBEsol": -23.0, "RPBE": -22.0, "optB86b-vdW": -22.6}, "400 °C": {"r²SCAN": -7.9, "PBEsol": -7.2, "RPBE": -6.6, "optB86b-vdW": -7.0}, "800 °C": {"r²SCAN": -0.3, "PBEsol": 0.1, "RPBE": 0.5, "optB86b-vdW": 0.2}}}, "the lowest form, in r²SCAN": {"form": "The guest is on a site of Ti, 0.32 Å from its centre. Empty site: Ti (2.6 Å from the guest).", "guest's nearest atoms' distances, Å": {"Ti": [2.85, 2.86, 2.92, 2.92, 2.99, 2.99, 3.0, 3.09, 3.09, 3.12, 3.12]}, "guest's moment, μB": 0.0, "relaxation volume, Å³": -0.9, "atoms around the guest (x y z from it, Å)": "Ti -1.73 -0.85 2.11; Ti -0.13 1.92 2.11; Ti 1.38 -2.55 -0.31; Ti 2.90 0.07 -0.31; Ti 1.38 -0.80 -2.53; Ti 1.36 2.65 -0.30; Ti -1.61 -2.51 -0.30; Ti -1.61 2.62 -0.28; Ti -3.08 0.08 -0.28; Ti -0.13 1.76 -2.58; Ti -1.59 -0.77 -2.58"}, "the highest saddle, in r²SCAN": {"on a hop in which": "an atom of Ti moves 2.87 Å", "that atom's nearest atoms' distances, Å": {"Ti": [2.53, 2.8, 2.8, 2.88, 2.9, 2.95, 3.17, 3.19]}, "guest's nearest atoms' distances, Å": {"Ti": [2.85, 2.85, 2.9, 2.92, 2.99, 3.01, 3.03, 3.06, 3.07, 3.08, 3.1, 3.36]}, "guest's moment, μB": 0.01, "relaxation volume, Å³": -1.5, "atoms around the guest (x y z from it, Å)": "Ti -0.06 1.86 2.16; Ti -1.66 -0.84 2.17; Ti 1.39 -2.54 -0.21; Ti 2.89 0.22 -0.33; Ti 1.38 -0.81 -2.53; Ti -1.63 -2.51 -0.22; Ti 1.35 2.70 -0.21; Ti -1.60 2.60 -0.19; Ti -0.12 1.76 -2.51; Ti -1.60 -0.78 -2.51; Ti -3.09 0.05 -0.21; Ti 2.39 -1.08 2.10"}, "path": {"about": "Energies here are r²SCAN's with the quicker settings, over form A, which is the lowest with the final ones. These hops can be repeated without end, and each round advances the guest by 2.32 Å along [0 0 1] on average.", "forms": {"A": {"energy, eV": 0.0, "form": "The guest is on a site of Ti, 0.32 Å from its centre. Empty site: Ti (2.6 Å from the guest)."}, "B": {"energy, eV": 0.18, "form": "The guest is on a site of Ti, 0.01 Å from its centre. Empty site: Ti (5.0 Å from the guest)."}, "C": {"energy, eV": 0.08, "form": "The guest is on a site of Ti, 0.17 Å from its centre. Empty site: Ti (2.8 Å from the guest)."}}, "hops": [{"from": "A", "to": "B", "in which": "an atom of Ti moves 2.87 Å", "top, eV": 0.61}, {"from": "B", "to": "C", "in which": "an atom of Ti moves 2.77 Å", "top, eV": 0.65}, {"from": "C", "to": "B", "in which": "an atom of Ti moves 2.77 Å", "top, eV": 0.65}, {"from": "B", "to": "A", "in which": "an atom of Ti moves 2.87 Å", "top, eV": 0.61}, {"from": "A", "to": "A", "in which": "the guest moves 2.23 Å", "top, eV": 0.26}]}, "notes_on_the_results": {"doubts": ["The final run for the highest saddle fell 0.11 eV into another electronic or magnetic state, and the atoms weren't relaxed again.", "The final run for another saddle fell 0.13 eV into another electronic or magnetic state, and the atoms weren't relaxed again."]}, "run_times": ["r²SCAN relaxation of the perfect supercell, in our DFT code (96 atoms): 96 s on 16 vCPUs (AMD EPYC).", "r²SCAN single points at the full cutoff, on the fine mesh with a search for lower electronic states, and on the coarse mesh, in our DFT code, 2 runs (95 to 96 atoms): 514 to 851 s each on 16 vCPUs (AMD EPYC).", "single points in PBEsol, RPBE, optB86b-vdW, in our DFT code, 2 runs (95 to 96 atoms): 118 to 123 s each on 8 vCPUs (AMD EPYC).", "relaxations of a reference crystal or molecule in each functional, in our DFT code, 4 runs (2 atoms): 6 to 12 s each on 8 vCPUs (AMD EPYC).", "a search for forms and paths with the learned potential PET-OMat-S 1.0, which only proposes structures (95 atoms): 184 s on 8 vCPUs (AMD EPYC).", "a stretch of the search for the lowest path, which is many r²SCAN relaxations and elastic bands, in our DFT code (95 atoms): 257 s on one H100.", "r²SCAN single points at the full cutoff, on the fine mesh with a search for lower electronic states, and on the coarse mesh, in our DFT code, 8 runs (95 to 96 atoms): 37 to 147 s each on one H100.", "single points in PBEsol, RPBE, optB86b-vdW, in our DFT code, 2 runs (95 to 96 atoms): 12 to 196 s each on one H100.", "a search for single sites' forms with the learned potential PET-OMat-S 1.0, which only proposes structures, 2 runs (95 to 96 atoms): 39 to 112 s each on 4 vCPUs (AMD EPYC).", "r²SCAN relaxations of one site, in our DFT code, 2 runs (95 to 96 atoms): 230 to 255 s each on 8 vCPUs (AMD EPYC, Intel Xeon Platinum 8488C)."]}